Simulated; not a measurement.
{"reaction": "[Ti(H₂O)₆]³⁺ + C₂H₄O₇P₂⁴⁻ ⇌ [Ti(C₂H₅O₇P₂)(OH)(H₂O)₃]⁻ + 2 H₂O", "what": "Binding of C₂H₄O₇P₂⁴⁻, to give Ti(III) with 1 × 1-hydroxyethane-1,1-diphosphonate, at a net charge of −1", "ligand": {"name": "1-hydroxyethane-1,1-diphosphonate", "as_a_neutral_molecule": "C₂H₈O₇P₂", "SMILES_without_its_movable_protons,_and_with_its_donors_numbered": "[O-:1]P([O-:2])(=[O:3])C(C)([O-:7])P([O-:4])([O-:5])=[O:6]"}, "about": "An equilibrium in water at 25 °C and infinite dilution, of the sort that decides what wet etches, cleans and polishes dissolve and keep in solution. A complex here has one central atom, and is given in its lowest form found, with whatever number of bound waters that has. Ions and ligands are crossed to fill series, so many of these species would really precipitate, polymerise or react further, or form too slowly to be seen, and none of that is considered.", "series": ["Binding of C₂H₄O₇P₂⁴⁻, to give M(III) with 1 × 1-hydroxyethane-1,1-diphosphonate, at a net charge of −1", "Binding of L, with a charge of −4, to give Ti(III) with 1 × L, at a net charge of −1", "Binding of C₂H₄O₇P₂⁴⁻, to give Ti(III) with n × 1-hydroxyethane-1,1-diphosphonate, at a net charge of +3 − 4n"], "method": {"solvent": "There are two models of the water, both inside a continuum. The fuller one gives each solute 12 explicit outer waters, beyond any that are bound to its centre. The other has no outer waters. The continuum has no hydrogen bonds, and hydrates small or highly charged ions too weakly, so without outer waters a reaction that neutralises charge is often too favourable by many powers of ten.", "structures": "The learned potential OrbMol-v2, with a cheap continuum and corrections from DFT, searched the number of bound waters, the donors, the protons' places, the shape and the conformation. The lowest forms were then relaxed in B3LYP-D4 by PySCF, in C-PCM water with SMD's radii, with def2-SVP on H to F, def2-TZVP on heavier atoms (less the main groups' f functions), and diffuse functions on N, chalcogens and halogens. They were ranked by their free energy in ωB97M-V, the main method, less 8 kJ/mol for each bound water, which is our estimate of its gain from outer waters. The lowest was given outer waters, as were any close second and any likely form with one or two more bound waters, which may last only among outer ones. The lowest of those was then taken, by that method and the potential's vibrations, or by DFT's own where those were in doubt. It's used in every method. The model with no outer waters uses the form from which that cluster was begun, which needn't be its own lowest. Except under its clusters, a species is described below as it is with no outer waters.", "outer_waters": "The learned potential searched about 250 arrangements of the outer waters on that form, and B3LYP-D4 relaxed the whole of the likeliest cluster in which the solute keeps its protons and ligands. Its vibrations are from one-sided differences of DFT's forces, less the potential's estimate of their anharmonic error. A solute X has the chemical potential of X(H₂O)₁₂, less that of (H₂O)₁₂ at a twelfth of the liquid's concentration. One minimum so stands for the liquid's many arrangements. Bound waters may come off as it relaxes, which leaves more than 12 outer ones, and those further ones are subtracted at water's own chemical potential. The solute's conformation isn't searched again among the waters, so it may keep an inner hydrogen bond that they would really open. A free ligand, or an ion with only water's ligands, usually has the mean of two or three independent searches. Any CCSD(T) value with outer waters is ωB97M-V's, plus what CCSD(T) changes in the reaction without them, in which each proton is for this counted as H₃O⁺ less H₂O. There is none if a species has another form among the waters.", "free_energies": "All methods share the terms for nuclear motion: a rigid rotor with B3LYP-D4's unscaled harmonic vibrations, from differences of its forces, with Grimme's free-rotor entropy for modes under about 100 cm⁻¹. Small imaginary wavenumbers, which waters' nearly free turns often give, count as real. The terms include the spin's multiplicity and the symmetry number, which for a complex and its clusters is that of its donors on the nearest ideal polyhedron, halved if it's chiral and its ligand isn't. A linear complex has the whole molecule's, if that is larger. Other forms, conformers and orbital degeneracy aren't counted. Solutes are at 1 mol/L, and water is the pure liquid.", "stand_ins": "So it searched again, with a closed-shell element standing in for the centre, for the outer waters of [Ti(H₂O)₆]³⁺, and for the forms and outer waters of [Ti(C₂H₅O₇P₂)(OH)(H₂O)₃]⁻. DFT relaxed both results with the real element, and the second was taken if it was clearly lower or a new form.", "energies": "Final energies are single points by PySCF, in the def2-TZVPD basis with density fitting, in SMD's continuum of water at 25 °C, with SMD18's radii for Br and I and at least 2 Å for each metal. Elements past Kr have def2's scalar-relativistic core potentials, and there is no other relativity, no spin–orbit coupling and no counterpoise correction. The second continuum is C-PCM, with 1.2 times the van der Waals radii (1.32 Å for H, and at least 2.4 Å for metals) and no surface tensions. The values in a vacuum are on the same structures. There most ions with two or more negative charges don't bind their last electrons, which only the basis holds in. Open shells are unrestricted. Several fillings of the centre's open shell were tried where its levels lie close.", "water": "With outer waters, a water molecule's chemical potential is the step from (H₂O)₁₂ to (H₂O)₁₃, by the means of about 16 searches of each. Without them, it's that of one molecule in the continuum, at 55.34 mol/L.", "properties": "Charges, spins and Wiberg's bond orders are of ωB97M-V's orbitals in SMD, in intrinsic atomic orbitals that are built on the free atoms' Hartree–Fock orbitals. The frontier levels are that calculation's too, where the lowest empty one is often a diffuse state, and the dipole is about the centre of mass.", "tests": "Of 464 species that were searched again with twice the starts, 13 came out over 14 kJ/mol lower with outer waters, which is 2.5 powers of ten in a constant, and 13 as much higher. The largest fall was 25 kJ/mol. Of 925 searches of outer waters on ions that had several, 1 ended over 25 kJ/mol above their middle one, or the lower of two. Such a stray is left out, but wouldn't be noticed in a complex with a ligand, which nearly always has only one. In 189 reactions with no outer waters, ωB97M-V/def2-QZVPPD was 2.9 kJ/mol from the main method on average (4.2% of their free energies' mean size). In 189 reactions with no outer waters, ωB97M-V by Psi4 was 0.9 kJ/mol from the main method on average (1.3% of their free energies' mean size).", "runs": "The runs below include those on rival forms, whose warnings needn't apply to the forms that are used."}, "results": [{"model": "with 12 outer waters", "equation": "[Ti(H₂O)₆]³⁺ + C₂H₄O₇P₂⁴⁻ ⇌ [Ti(C₂H₅O₇P₂)(OH)(H₂O)₃]⁻ + 2 H₂O", "known_error": "Against 553 binding constants that were measured, or follow from measured constants, ωB97M-V's values with 12 outer waters were 2.5 powers of ten off on average (50% of their mean size), with a mean error of +1.8. The other methods' average misses were: PBE0-D3(BJ) 3.3, r²SCAN-D4 2.9, CCSD(T) 2.5 (on 131). Between like-charged cases that differ only in the ion or the ligand, the 2741 changes were off by 67% of their measured mean size, and 92% of the 1754 of a power of ten or more had the right sign. Within one oxidation state, the 2708 changes were off by 67% of their measured mean size, and 92% of the 1736 of a power of ten or more had the right sign. The check of ωB97M-V, whose marks were 2 powers of ten, 50% and 85%, was missed. For the 172 with a ligand that we class, like this one, as binding by two donors, the mean error was +2.3, with a standard deviation of 1.8. For the 6 with this case's charges, the mean error was +11.4, with a standard deviation of 2.8. For the 5 with this ligand, the mean error was +2.5, with a standard deviation of 1.8. Too few have this ion to give an error for those.", "scatter": "Independent searches of one solute's outer waters scatter by about 6 kJ/mol, which here is a standard deviation of about 1.4 in the value.", "log₁₀ K of binding": {"ωB97M-V": 21.8, "PBE0-D3(BJ)": 22.8, "r²SCAN-D4": 21.7}, "agreement": "The 3 methods agree in sign, and span 1.1, or 5% of ωB97M-V's value. They share the structures and the model of the water, whose errors aren't in that spread."}, {"model": "with no outer waters", "equation": "[Ti(H₂O)₆]³⁺ + C₂H₄O₇P₂⁴⁻ ⇌ [Ti(C₂H₅O₇P₂)(OH)(H₂O)₃]⁻ + 2 H₂O", "known_error": "Against 553 binding constants that were measured, or follow from measured constants, ωB97M-V's values with no outer waters were 9.3 powers of ten off on average (185% of their mean size), with a mean error of +9.3. The other methods' average misses were: PBE0-D3(BJ) 10.0, r²SCAN-D4 10.1, LC-ωPBE-D3(BJ) 10.4, CCSD(T) 9.1 (on 188). Between like-charged cases that differ only in the ion or the ligand, the 2741 changes were off by 121% of their measured mean size, and 93% of the 1754 of a power of ten or more had the right sign. Within one oxidation state, the 2708 changes were off by 120% of their measured mean size, and 93% of the 1736 of a power of ten or more had the right sign. The check of ωB97M-V, whose marks were 2 powers of ten, 50% and 85%, was missed. For the 172 with a ligand that we class, like this one, as binding by two donors, the mean error was +9.8, with a standard deviation of 4.6. For the 6 with this case's charges, the mean error was +37.6, with a standard deviation of 11.6. For the 5 with this ligand, the mean error was +17.5, with a standard deviation of 4.3. Too few have this ion to give an error for those.", "log₁₀ K of binding": {"ωB97M-V": 50.4, "PBE0-D3(BJ)": 53.1, "r²SCAN-D4": 52.6, "LC-ωPBE-D3(BJ)": 51.7}, "agreement": "The 4 methods agree in sign, and span 2.7, or 5% of ωB97M-V's value. They share the structures and the model of the water, whose errors aren't in that spread.", "in_another_continuum": {"ωB97M-V in C-PCM": 80.0}}], "free_energy's_parts_kJ_per_mol": {"ωB97M-V energy in a vacuum": -4862.8, "ωB97M-V SMD solvation": 4571.6, "B3LYP-D4 nuclear motion, with spin and symmetry": 3.4, "total with no outer waters": -287.8, "ωB97M-V change to the model with outer waters": 163.4, "total with 12 outer waters": -124.4}, "species": [{"species": "[Ti(H₂O)₆]³⁺", "spin": "doublet", "spins_tried": ["doublet"], "ωB97M-V_⟨S²⟩": 0.751, "coordination_number": 6, "shape": "octahedral", "bonds_to_the_centre": [{"donor": "H₂O", "B3LYP-D4_lengths_Å": [2.049, 2.05, 2.05, 2.051, 2.058, 2.061], "ωB97M-V_bond_orders": [0.42, 0.42, 0.42, 0.42, 0.42, 0.42]}], "ωB97M-V_charges_e": {"Ti": 1.53, "H₂O, on average": 0.25}, "ωB97M-V_spin_on_the_centre": 0.99, "most_positive_proton": {"on": "O", "ωB97M-V_charge_e": 0.458, "B3LYP-D4_bond_length_Å": 0.973}, "ωB97M-V_levels_eV": {"highest filled": -10.042, "lowest empty": -0.329}, "ωB97M-V_dipole_D": 1.3, "ωB97M-V_SMD_solvation_energy_kJ_per_mol": -1933.4, "B3LYP-D4_zero_point_energy_kJ_per_mol": 383.9, "symmetry_number": 24, "searched": {"relaxations by the learned potential": 396, "constitutions ranked by DFT": 10, "forms that DFT began to relax": 12}, "other_forms": [{"form": "[Ti(H₂O)₇]³⁺", "spin": "doublet", "shape": "capped trigonal prismatic", "donors": {"H₂O": 7}, "free_energy_above_it_with_no_outer_waters_kJ_per_mol": {"ωB97M-V": 19.2, "PBE0-D3(BJ)": 24.2, "r²SCAN-D4": 16.5, "LC-ωPBE-D3(BJ)": 26.6}}], "forms_compared_with_outer_waters": {"about": "Each is from its own search, and as DFT left it. Their free energies are by ωB97M-V and the learned potential's vibrations, and are unsure by about 10 kJ/mol. ", "forms": [{"form": "[Ti(H₂O)₆]³⁺", "spin": "doublet", "shape": "octahedral", "donors": {"H₂O": 6}, "free_energy_kJ_per_mol": 0}, {"form": "[Ti(H₂O)₇]³⁺", "spin": "doublet", "shape": "capped trigonal prismatic", "donors": {"H₂O": 7}, "free_energy_kJ_per_mol": 13}]}, "its_clusters_with_outer_waters": [{"hydrogen_bonds_given_to_the_outer_waters": 11, "hydrogen_bonds_taken_from_them": 0, "ωB97M-V_charge_on_them_e": 0.97, "B3LYP-D4_bonds_to_the_centre_Å": {"H₂O": [2.027, 2.053, 2.065, 2.067, 2.072, 2.082]}, "ωB97M-V_chemical_potential_less_that_with_no_outer_waters_kJ_per_mol": -77.7}, {"hydrogen_bonds_given_to_the_outer_waters": 12, "hydrogen_bonds_taken_from_them": 2, "ωB97M-V_charge_on_them_e": 0.96, "B3LYP-D4_bonds_to_the_centre_Å": {"H₂O": [2.046, 2.059, 2.069, 2.07, 2.08, 2.103]}, "ωB97M-V_chemical_potential_less_that_with_no_outer_waters_kJ_per_mol": -73.4}]}, {"species": "C₂H₄O₇P₂⁴⁻", "spin": "singlet", "the_ligands'_movable_protons_are_on": {"alcohol O": 1}, "most_positive_proton": {"on": "O", "ωB97M-V_charge_e": 0.375, "B3LYP-D4_bond_length_Å": 0.977}, "ωB97M-V_most_negative_donor's_charge_e": -1.23, "ωB97M-V_levels_eV": {"highest filled": -8.536, "lowest empty": 1.24}, "ωB97M-V_dipole_D": 9.44, "ωB97M-V_SMD_solvation_energy_kJ_per_mol": -3119.6, "B3LYP-D4_zero_point_energy_kJ_per_mol": 216.3, "symmetry_number": 1, "searched": {"relaxations by the learned potential": 264, "constitutions ranked by DFT": 2, "forms that DFT began to relax": 5}, "its_clusters_with_outer_waters": [{"hydrogen_bonds_given_to_the_outer_waters": 0, "hydrogen_bonds_taken_from_them": 15, "ωB97M-V_charge_on_them_e": -1.2, "ωB97M-V_chemical_potential_less_that_with_no_outer_waters_kJ_per_mol": -110.8}, {"hydrogen_bonds_given_to_the_outer_waters": 0, "hydrogen_bonds_taken_from_them": 14, "ωB97M-V_charge_on_them_e": -1.15, "ωB97M-V_chemical_potential_less_that_with_no_outer_waters_kJ_per_mol": -105.7}, {"hydrogen_bonds_given_to_the_outer_waters": 0, "hydrogen_bonds_taken_from_them": 15, "ωB97M-V_charge_on_them_e": -1.21, "ωB97M-V_chemical_potential_less_that_with_no_outer_waters_kJ_per_mol": -111.9}]}, {"species": "[Ti(C₂H₅O₇P₂)(OH)(H₂O)₃]⁻", "spin": "doublet", "spins_tried": ["doublet"], "ωB97M-V_⟨S²⟩": 0.752, "coordination_number": 6, "shape": "octahedral", "opposite_each_other": ["H₂O and H₂O", "H₂O and phosphoryl O of C₂H₅O₇P₂", "OH and phosphoryl O of C₂H₅O₇P₂"], "bonds_to_the_centre": [{"donor": "phosphoryl O of C₂H₅O₇P₂", "B3LYP-D4_lengths_Å": [2.014, 2.035], "ωB97M-V_bond_orders": [0.48, 0.46]}, {"donor": "OH", "B3LYP-D4_lengths_Å": [1.866], "ωB97M-V_bond_orders": [0.9]}, {"donor": "H₂O", "B3LYP-D4_lengths_Å": [2.174, 2.182, 2.216], "ωB97M-V_bond_orders": [0.3, 0.3, 0.26]}], "ωB97M-V_charges_e": {"Ti": 1.35, "C₂H₅O₇P₂": -2.24, "OH": -0.45, "H₂O, on average": 0.11}, "ωB97M-V_spin_on_the_centre": 0.98, "the_ligands'_movable_protons_are_on": {"alcohol O": 1, "phosphoryl O": 1}, "most_positive_proton": {"on": "O", "ωB97M-V_charge_e": 0.433, "B3LYP-D4_bond_length_Å": 0.971}, "ωB97M-V_levels_eV": {"highest filled": -7.879, "lowest empty": 0.567}, "ωB97M-V_dipole_D": 16.61, "ωB97M-V_SMD_solvation_energy_kJ_per_mol": -419.9, "B3LYP-D4_zero_point_energy_kJ_per_mol": 484.0, "symmetry_number": 1, "searched": {"relaxations by the learned potential": 616, "constitutions ranked by DFT": 64, "forms that DFT began to relax": 18}, "B3LYP-D4_harmonic_wavenumbers_cm⁻¹": "49i 64 84 89 101 122 146 154 156 167 192 197 201 215 216 225 230 242 248 262 290 296 303 309 332 339 343 351 357 393 402 409 415 422 463 485 524 528 537 556 589 616 620 640 772 786 844 863 908 940 948 990 1036 1084 1096 1130 1140 1167 1248 1302 1381 1436 1440 1566 1612 1617 3035 3120 3130 3140 3193 3381 3746 3746 3789 3789 3824 3842", "B3LYP-D4_atoms_Å": "Ti 0.000 0.000 0.000; O -2.816 -0.031 -2.172; P -3.002 -0.771 -0.837; O -3.973 -1.918 -0.852; O -1.605 -1.182 -0.292; C -3.578 0.527 0.383; C -5.083 0.765 0.283; O -3.227 0.039 1.701; P -2.621 2.080 0.091; O -1.146 1.677 0.136; O -3.014 3.190 1.008; O -3.000 2.485 -1.414; H -5.624 -0.163 0.515; H -5.397 1.546 0.993; H -5.364 1.088 -0.730; O 1.697 0.743 0.228; O -0.492 -0.265 2.101; O 1.017 -1.965 -0.128; O -0.127 0.264 -2.162; H -3.677 0.584 2.368; H -2.948 1.650 -1.967; H 2.601 0.404 0.229; H -0.291 -1.132 2.487; H -1.478 -0.178 2.127; H 0.442 -2.668 -0.473; H 1.827 -2.002 -0.662; H 0.312 -0.420 -2.691; H -1.102 0.180 -2.366", "its_clusters_with_outer_waters": [{"hydrogen_bonds_given_to_the_outer_waters": 5, "hydrogen_bonds_taken_from_them": 10, "ωB97M-V_charge_on_them_e": -0.28, "B3LYP-D4_bonds_to_the_centre_Å": {"phosphoryl O of C₂H₅O₇P₂": [2.022, 2.028], "OH": [1.917], "H₂O": [2.148, 2.148, 2.19]}, "ωB97M-V_chemical_potential_less_that_with_no_outer_waters_kJ_per_mol": -39.7}], "the_first_cluster's_B3LYP-D4_atoms_Å": "Ti 0.000 0.000 0.000; O -2.396 -0.511 -2.670; P -2.758 -1.095 -1.300; O -3.612 -2.341 -1.319; O -1.456 -1.318 -0.484; C -3.635 0.251 -0.354; C -5.104 0.362 -0.764; O -3.507 -0.096 1.036; P -2.722 1.832 -0.663; O -1.262 1.554 -0.326; O -3.319 3.009 0.051; O -2.862 2.077 -2.237; H -5.626 -0.573 -0.515; H -5.591 1.191 -0.229; H -5.203 0.540 -1.843; O 1.500 1.045 0.579; O -0.895 -0.141 1.948; O 1.241 -1.796 0.174; O 0.349 0.060 -2.119; H -3.906 0.616 1.602; H -2.645 1.220 -2.698; H 1.970 0.831 1.399; H -0.668 -0.951 2.490; H -1.862 -0.200 1.738; H 0.726 -2.622 0.318; H 1.779 -1.918 -0.650; H 1.008 -0.604 -2.422; H -0.507 -0.133 -2.567; O 2.554 -1.544 -2.158; H 3.105 -0.759 -1.900; H 3.107 -2.117 -2.709; O -4.200 2.079 2.542; H -3.330 2.102 3.007; H -4.024 2.595 1.725; O -4.114 -0.571 -4.770; H -3.628 -0.925 -5.530; H -3.455 -0.555 -4.029; O -0.801 -3.566 0.826; H -1.195 -2.752 0.425; H -1.286 -4.278 0.356; O -5.535 -2.530 -3.293; H -5.156 -1.881 -3.923; H -4.889 -2.504 -2.549; O 1.091 3.739 0.411; H 1.267 2.766 0.490; H 1.838 4.168 0.855; O -1.342 4.249 1.648; H -0.484 4.091 1.188; H -2.027 3.887 1.043; O 3.575 0.775 -1.225; H 2.849 0.912 -0.566; H 4.390 0.752 -0.702; O -0.174 -2.352 3.263; H 0.794 -2.192 3.184; H -0.389 -2.962 2.524; O -2.592 -4.852 -0.909; H -2.980 -3.954 -1.063; H -3.318 -5.379 -0.544; O -1.550 2.200 3.485; H -1.212 1.415 3.008; H -1.396 2.954 2.863; O 2.444 -1.565 2.677; H 3.179 -2.188 2.781; H 2.186 -1.625 1.731"}], "run_times": ["a search by a learned potential (OrbMol-v2, with a cheap continuum), with single points by B3LYP-D4 in C-PCM water in PySCF, 3 runs (3 to 22 atoms): 18 to 247 s each on 8 vCPUs (AMD EPYC).", "relaxation of the likeliest forms by B3LYP-D4 in C-PCM water, in PySCF, 3 runs (15 to 22 atoms): 344 to 1,148 s each on 8 vCPUs (AMD EPYC, Intel Xeon).", "a search by a learned potential (OrbMol-v2, with a cheap continuum), with single points and forces by B3LYP-D4 in C-PCM water in PySCF (22 atoms): 231 s on 8 vCPUs (AMD EPYC).", "relaxation of the likeliest forms by B3LYP-D4 in C-PCM water, in PySCF (3 atoms): 17 s on 4 vCPUs (AMD EPYC).", "vibrations by B3LYP-D4 in C-PCM water, in PySCF (3 atoms): 5 s on 4 vCPUs (AMD EPYC).", "def2-TZVPD single points in PySCF, in four functionals in SMD water, and in ωB97M-V also in C-PCM and a vacuum, 7 runs (3 to 22 atoms): 11 to 626 s each on 4 vCPUs (AMD EPYC, Intel Xeon).", "vibrations by B3LYP-D4 in C-PCM water, in PySCF, 3 runs (15 to 22 atoms): 218 to 582 s each on 16 vCPUs (AMD EPYC).", "a search of outer waters by a learned potential (OrbMol-v2, with a cheap continuum), 8 runs (51 to 64 atoms): 739 to 1,548 s each on 32 vCPUs (AMD EPYC, Intel Xeon).", "relaxation with outer waters by B3LYP-D4 in C-PCM water, in PySCF, 11 runs (51 to 58 atoms): 835 to 2,531 s each on 16 vCPUs (AMD EPYC, Intel Xeon).", "a search of outer waters by a learned potential (OrbMol-v2, with a cheap continuum), with a closed-shell stand-in for the centre, 5 runs (55 to 64 atoms): 1,305 to 2,186 s each on 32 vCPUs (AMD EPYC, Intel Xeon).", "def2-TZVPD single points in PySCF, in three functionals in SMD water, 2 runs (55 atoms): 1,818 to 2,302 s each on 16 vCPUs (AMD EPYC, Intel Xeon).", "def2-TZVPD single points in PySCF, in three functionals in SMD water, 5 runs (51 to 58 atoms): 578 to 1,071 s each on 32 vCPUs (AMD EPYC, Intel Xeon).", "vibrations with outer waters by B3LYP-D4 in C-PCM water, in PySCF, 19 runs (51 to 64 atoms): 1,719 to 8,610 s each on 32 vCPUs (AMD EPYC, Intel Xeon).", "a search by a learned potential (OrbMol-v2, with a cheap continuum), with single points by B3LYP-D4 in C-PCM water in PySCF (15 atoms): 89 s on 16 vCPUs (Intel Xeon).", "a search by a learned potential (OrbMol-v2, with a cheap continuum), with single points and forces by B3LYP-D4 in C-PCM water in PySCF (31 atoms): 3,163 s on 16 vCPUs (AMD EPYC).", "relaxation of the likeliest forms by B3LYP-D4 in C-PCM water, in PySCF, 2 runs (31 atoms): 3,171 to 3,813 s each on 16 vCPUs (AMD EPYC, Intel Xeon).", "a search by a learned potential (OrbMol-v2, with a cheap continuum and a closed-shell stand-in for the centre), with single points and forces by B3LYP-D4 in C-PCM water in PySCF (31 atoms): 3,468 s on 16 vCPUs (AMD EPYC).", "def2-TZVPD single points in PySCF, in four functionals in SMD water, and in ωB97M-V also in C-PCM and a vacuum, 6 runs (25 to 31 atoms): 1,218 to 2,461 s each on 8 vCPUs (AMD EPYC).", "vibrations by B3LYP-D4 in C-PCM water, in PySCF (28 atoms): 2,283 s on 32 vCPUs (Intel Xeon).", "relaxation with outer waters by B3LYP-D4 in C-PCM water, in PySCF, 2 runs (64 atoms): 4,027 to 4,287 s each on 32 vCPUs (AMD EPYC, Intel Xeon).", "def2-TZVPD single points in PySCF, in three functionals in SMD water (64 atoms): 1,500 s on 60 vCPUs (Intel Xeon)."]}